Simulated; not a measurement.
{"formula": "LaNbRh2Bi2", "space_group": "Pmn2_1", "property": "Bader charges", "method": {"name": "r²SCAN, with Bader's analysis of the density", "program": "our DFT code", "known_error": "In our tests on over 100 crystals, our DFT code's and VASP's mean charges of an element differed by 0.01 e in the median, and by about 0.3 e at most, in perchlorates, where our DFT code's match a calculation with all the electrons."}, "notes": ["Sites are numbered by element in the order of the structure's list, and are given only where an element's atoms differ by 0.05 e or more.", "A Bader charge is not an oxidation state: in a salt it's usually smaller, and in an alloy it also counts how the atoms share the space.", "Our own script averages the atoms' charges, and gives any maximum of the density on a bond between two like atoms of a non-metal or metalloid to those atoms.", "The values leave out spin–orbit coupling."], "caution": "The crystal's structure or ground state is in some doubt; see the notes after the results.", "values": {"mean_charges_e": {"La": 1.43, "Nb": 1.3, "Rh": -1.05, "Bi": -0.31}, "charges_of_unlike_sites_e": {"Bi1": -0.45, "Bi2": -0.17}, "mean_basin_volumes_Å3": {"La": 22.5, "Nb": 16.7, "Rh": 22.3, "Bi": 29.3}}, "structure": {"cell": {"a": 4.607, "b": 9.353, "c": 6.61}, "sites": [["La", "2a", 0, 0.1225, 0], ["Nb", "2a", 0, 0.6157, 0.0229], ["Rh", "2a", 0, 0.3969, 0.2805], ["Rh", "2a", 0, 0.8326, 0.2287], ["Bi", "2a", 0, 0.1408, 0.4958], ["Bi", "2a", 0, 0.6195, 0.5364]], "relaxed_in": "r²SCAN", "starting_structure": "a calculated one from the Open Quantum Materials Database"}, "ground_state": {"method": "r²SCAN", "program": "our DFT code", "energy_above_hull_meV_per_atom": 67, "magnetic_order": "none"}, "notes_on_the_results": {"notes": ["The remaining notes are on the crystal's structure and ground state.", "Spin–orbit coupling narrows the gap in r²SCAN little, if at all. In our tests on such compounds of Pb, Bi or Po, that gap was typically 20 to 30% narrower than HSE06's, which may itself be too wide."]}, "run_times": {"this_property": ["Our DFT code, r²SCAN single point with Bader charges (12 atoms, 140 k-points): 93 s on 4 vCPUs (Intel Xeon)."]}}